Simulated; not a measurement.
{"formula": "RaAu2F12", "space_group": "P-4m2", "property": "Mössbauer parameters", "of": {"nucleus": "197Au"}, "method": {"name": "r²SCAN+rVV10", "program": "dft", "known_error": "Those of linear gold(I) were 11 to 38% too small, and those of square-planar gold(III) up to 1.9 mm/s off, most of all where the measured one is near zero."}, "notes": ["Spin–orbit coupling is left out, which can move the gradients at and beside Au. In our tests it moved some heavy elements' by next to nothing, and Bi's in Bi₂Se₃ by over half.", "The remaining notes are on the crystal's structure and ground state.", "Rough estimates, from structures that learned potentials relaxed, put some other structures of this formula higher, and DFT didn't calculate them.", "Nearly all the compounds of Ra from which the hull is built are copies of like elements' compounds, so a missing competing phase is likelier than usual.", "In our tests on compounds of Rh, Ir, Pd, Pt or Au with oxygen or a halogen, the gap in r²SCAN+rVV10 was typically 30 to 50% narrower than HSE06's, which may itself be too wide."], "values": {"sites": {"Au": {"isomer_shift_mm_per_s": null, "quadrupole_splitting_mm_per_s": -0.38, "Vzz_1e21_V_per_m2": -3.5, "asymmetry": 0.46, "Vzz_axis": "along c (towards a neighbouring F)"}}}, "structure": {"cell": {"a": 6.309, "c": 6.537}, "sites": [["Ra", "1a", 0, 0, 0], ["Au", "2g", 0, 0.5, 0.2917], ["F", "2g", 0, 0.5, -0.0033], ["F", "2g", 0, 0.5, 0.5809], ["F", "8l", 0.206, 0.2779, 0.2835]], "relaxed_in": "r²SCAN+rVV10", "starting_structure": "a guess, made by putting other elements into another crystal's structure, with its cell estimated from like compounds, by learned potentials and a fit to DFT's volumes"}, "ground_state": {"method": "r²SCAN+rVV10", "program": "dft", "energy_above_hull_meV_per_atom": 0, "magnetic_order": "none"}, "notes_on_the_results": {"notes": ["The parameters are for atoms at rest. Velocities are for the γ ray of 77.3 keV. The splitting has the sign of eQVzz, for the ground level's tabulated quadrupole moment Q of +547 mb (Stone, IAEA, INDC(NDS)-0833, 2021).", "At Au the isomer shift comes out as +0.74 mm/s.", "By Löwdin's projections in the DFT code, Au's d orbitals hold 8.25 electrons, and dxy + dx²−y² − (dxz + dyz)/2 − dz² is −0.01, with z along the axis of Vzz. These counts move charge from anions to cations, so they compare only between sites with like neighbours, and to about 0.03 electron. A positive imbalance makes Vzz more positive, but uneven p orbitals, which aren't counted, often outweigh it.", "The isomer shift is against a source in Pt, from the density at the nucleus by a straight line that is fitted to the measured shifts of 12 sites. It misses those by nearly a fifth of their range, so the shift isn't given as a value."]}, "run_times": {"this_property": ["r²SCAN+rVV10 single point with electric field gradients (15 atoms, 150 k-points): 26 s on 4 vCPUs (Intel Xeon).", "r²SCAN+rVV10 single point (15 atoms, 150 k-points): 52 s on 4 vCPUs (Intel Xeon).", "Together these used 5.2 vCPU-minutes."]}}